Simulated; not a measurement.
{"formula": "Mg3Nb2O8", "space_group": "Cmce", "property": "spin–orbit splittings at the band edges", "method": {"name": "r²SCAN with spin–orbit coupling", "program": "dft", "known_error": "In our tests on 11 semiconductors with no atom heavier than tellurium, r²SCAN's split-off energies were typically 5% under the measured ones (in Carrier and Wei, arXiv:cond-mat/0403409), while its gaps are usually too narrow, and its spin splittings have had only one test against measurement (Sakano et al., arXiv:1205.3005)."}, "notes": ["The bands, and so the gap, were made self-consistent with spin–orbit coupling, with no atom moved.", "The crystal has an inversion, which with time reversal keeps every level twofold, so no band's spins are split.", "Coordinates of k are in the reciprocal axes of the conventional cell.", "The remaining notes are on the crystal's structure and ground state.", "In a wide-gap oxide of Ti, V, Nb, Ta, Mo or W, the gap in r²SCAN is typically 0 to 15% below the measured edge of absorption, by our tests."], "values": {"r²SCAN_gap_without_the_coupling_eV": 4.99, "r²SCAN_gap_with_the_coupling_eV": 4.99, "valence_top_at": "near k = (0, 0, 0.25)", "conduction_bottom_at": "near k = (0.21, 1, 0)", "valence_spin_splitting_meV": 0, "valence_spin_splitting_coefficient_α_eV_Å": 0, "conduction_spin_splitting_meV": 0, "conduction_spin_splitting_coefficient_α_eV_Å": 0}, "structure": {"cell": {"a": 6.124, "b": 11.861, "c": 8.574}, "sites": [["Mg", "4a", 0, 0, 0], ["Mg", "8e", 0.25, 0.1305, 0.25], ["Nb", "8f", 0, 0.1246, 0.6176], ["O", "8f", 0, 0.0011, 0.2423], ["O", "8f", 0, 0.2434, 0.2322], ["O", "16g", 0.2418, 0.1163, 0.4917]], "relaxed_in": "r²SCAN", "starting_structure": "a guess, made by putting other elements into another crystal's structure, and relaxing or resizing it with learned potentials"}, "ground_state": {"method": "r²SCAN", "program": "dft", "energy_above_hull_meV_per_atom": 46, "magnetic_order": "none"}, "notes_on_the_results": {"notes": ["Without the coupling, neither edge is a threefold level that lies clear of the other bands, so no split-off energy is given."]}, "run_times": {"this_property": ["r²SCAN+SOC single point with band energies (26 atoms, 45 k-points, with a search for the band edges): 5.3 min on 16 vCPUs (AMD EPYC)."]}}